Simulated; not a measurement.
{"series": "Responses to fields and strains: ZrO2 with n Ce on cation sites, in a cell of 32 formula units, with the dopants filling adjacent cation planes in turn, normal to the polar phase's b axis, stress-free", "what_changes": "the number n", "about": "These values are gathered from the members' own records, and the series may have further members that aren't given here. A pair of members is compared in the methods that have both. The methods disagree on it if two put it in opposite orders, each by more than any stated margin, and it's otherwise too close to tell if one is within that margin. Signs are counted likewise. A percentage is null where the mean size is within the margin. Agreement between methods doesn't show that they're right.", "quantities": [{"quantity": "the polar phase's mean static permittivity", "methods_and_checks": ["DFT, for one domain at 0 K, from structures that the learned potential PET-MAD proposed. Each functional has its own relaxations. Against measurements, the static permittivity of stress-free cells in r²SCAN+rVV10 had errors of −31 to +145% (8 values) in HfO2 and its alloys and −11 to +27% (6 values) in ZrO2 and its alloys."], "members": [{"member": "n = 0 (Zr32O64)", "r²SCAN+rVV10": 25.0, "r²SCAN": 25.8, "PBEsol": 26.4, "LDA": 24.5, "HSE06": 24.8}, {"member": "n = 2 (Zr30Ce2O64)", "r²SCAN+rVV10": 26.4, "r²SCAN": 27.3, "PBEsol": 27.9, "LDA": 26.1, "HSE06": 26.2}, {"member": "n = 4 (Zr28Ce4O64)", "r²SCAN+rVV10": 29.0, "r²SCAN": 29.7, "PBEsol": 30.5, "LDA": 28.8, "HSE06": 28.5}], "agreement": {"margin": 0.3, "all methods": {"on_each_member's_sign": {"agree": 3, "disagree": 0}, "on_each_pair's_order": {"agree": 3, "disagree": 0}}, "r²SCAN against r²SCAN+rVV10": {"on_each_member's_sign": {"agree": 3, "disagree": 0}, "on_each_pair's_order": {"agree": 3, "disagree": 0}, "mean_difference": 0.8, "mean_absolute_difference_as_percent_of_the_mean_size": 3.0, "mean_absolute_difference_in_changes_between_members_as_percent_of_their_mean_size": 5.0}, "PBEsol against r²SCAN+rVV10": {"on_each_member's_sign": {"agree": 3, "disagree": 0}, "on_each_pair's_order": {"agree": 3, "disagree": 0}, "mean_difference": 1.47, "mean_absolute_difference_as_percent_of_the_mean_size": 5.5, "mean_absolute_difference_in_changes_between_members_as_percent_of_their_mean_size": 2.5}, "LDA against r²SCAN+rVV10": {"on_each_member's_sign": {"agree": 3, "disagree": 0}, "on_each_pair's_order": {"agree": 3, "disagree": 0}, "mean_difference": -0.333, "mean_absolute_difference_as_percent_of_the_mean_size": 1.2, "mean_absolute_difference_in_changes_between_members_as_percent_of_their_mean_size": 7.5}, "HSE06 against r²SCAN+rVV10": {"on_each_member's_sign": {"agree": 3, "disagree": 0}, "on_each_pair's_order": {"agree": 3, "disagree": 0}, "mean_difference": -0.3, "mean_absolute_difference_as_percent_of_the_mean_size": 1.1, "mean_absolute_difference_in_changes_between_members_as_percent_of_their_mean_size": 7.5}}}, {"quantity": "the polar phase's e33, in C/m²", "methods_and_checks": ["DFT, for one domain at 0 K, from structures that the learned potential PET-MAD proposed. Each functional has its own relaxations. Signs are for an axis along the polarisation, as counted from the fluorite structure. This quantity wasn't checked against measurements in HfO2 or ZrO2."], "members": [{"member": "n = 0 (Zr32O64)", "r²SCAN+rVV10": -1.66, "r²SCAN": -1.48, "PBEsol": -1.56, "LDA": -1.78, "HSE06": -1.41}, {"member": "n = 2 (Zr30Ce2O64)", "r²SCAN+rVV10": -1.88, "r²SCAN": -1.65, "PBEsol": -1.76, "LDA": -2.03, "HSE06": -1.56}, {"member": "n = 4 (Zr28Ce4O64)", "r²SCAN+rVV10": -2.02, "r²SCAN": -1.7, "PBEsol": -1.73, "LDA": -1.81, "HSE06": -1.57}], "agreement": {"margin": 0.015, "all methods": {"on_each_member's_sign": {"agree": 3, "disagree": 0}, "on_each_pair's_order": {"agree": 2, "disagree": 1}}, "r²SCAN against r²SCAN+rVV10": {"on_each_member's_sign": {"agree": 3, "disagree": 0}, "on_each_pair's_order": {"agree": 3, "disagree": 0}, "mean_difference": 0.243, "mean_absolute_difference_as_percent_of_the_mean_size": 13.1, "mean_absolute_difference_in_changes_between_members_as_percent_of_their_mean_size": 38.9}, "PBEsol against r²SCAN+rVV10": {"on_each_member's_sign": {"agree": 3, "disagree": 0}, "on_each_pair's_order": {"agree": 2, "disagree": 1}, "mean_difference": 0.17, "mean_absolute_difference_as_percent_of_the_mean_size": 9.2, "mean_absolute_difference_in_changes_between_members_as_percent_of_their_mean_size": 52.8}, "LDA against r²SCAN+rVV10": {"on_each_member's_sign": {"agree": 3, "disagree": 0}, "on_each_pair's_order": {"agree": 2, "disagree": 1}, "mean_difference": -0.02, "mean_absolute_difference_as_percent_of_the_mean_size": 8.6, "mean_absolute_difference_in_changes_between_members_as_percent_of_their_mean_size": 100.0}, "HSE06 against r²SCAN+rVV10": {"on_each_member's_sign": {"agree": 3, "disagree": 0}, "on_each_pair's_order": {"agree": 2, "disagree": 0, "too_close_to_tell": 1}, "mean_difference": 0.34, "mean_absolute_difference_as_percent_of_the_mean_size": 18.3, "mean_absolute_difference_in_changes_between_members_as_percent_of_their_mean_size": 55.6}}}, {"quantity": "the polar phase's d33 with its plane clamped, in pm/V", "methods_and_checks": ["DFT, for one domain at 0 K, from structures that the learned potential PET-MAD proposed. Each functional has its own relaxations. Signs are for an axis along the polarisation, as counted from the fluorite structure. This quantity wasn't checked against measurements in HfO2 or ZrO2."], "members": [{"member": "n = 0 (Zr32O64)", "r²SCAN+rVV10": -4.43, "r²SCAN": -3.9, "PBEsol": -4.29, "LDA": -4.76, "HSE06": -3.56}, {"member": "n = 2 (Zr30Ce2O64)", "r²SCAN+rVV10": -5.21, "r²SCAN": -4.51, "PBEsol": -5.0, "LDA": -5.67, "HSE06": -4.02}, {"member": "n = 4 (Zr28Ce4O64)", "r²SCAN+rVV10": -5.63, "r²SCAN": -4.63, "PBEsol": -4.81, "LDA": -4.74, "HSE06": -4.03}], "agreement": {"margin": 0.05, "all methods": {"on_each_member's_sign": {"agree": 3, "disagree": 0}, "on_each_pair's_order": {"agree": 1, "disagree": 1, "too_close_to_tell": 1}}, "r²SCAN against r²SCAN+rVV10": {"on_each_member's_sign": {"agree": 3, "disagree": 0}, "on_each_pair's_order": {"agree": 3, "disagree": 0}, "mean_difference": 0.743, "mean_absolute_difference_as_percent_of_the_mean_size": 14.6, "mean_absolute_difference_in_changes_between_members_as_percent_of_their_mean_size": 39.2}, "PBEsol against r²SCAN+rVV10": {"on_each_member's_sign": {"agree": 3, "disagree": 0}, "on_each_pair's_order": {"agree": 2, "disagree": 1}, "mean_difference": 0.39, "mean_absolute_difference_as_percent_of_the_mean_size": 7.7, "mean_absolute_difference_in_changes_between_members_as_percent_of_their_mean_size": 56.7}, "LDA against r²SCAN+rVV10": {"on_each_member's_sign": {"agree": 3, "disagree": 0}, "on_each_pair's_order": {"agree": 1, "disagree": 1, "too_close_to_tell": 1}, "mean_difference": 0.0333, "mean_absolute_difference_as_percent_of_the_mean_size": 11.0, "mean_absolute_difference_in_changes_between_members_as_percent_of_their_mean_size": 112.5}, "HSE06 against r²SCAN+rVV10": {"on_each_member's_sign": {"agree": 3, "disagree": 0}, "on_each_pair's_order": {"agree": 2, "disagree": 0, "too_close_to_tell": 1}, "mean_difference": 1.22, "mean_absolute_difference_as_percent_of_the_mean_size": 24.0, "mean_absolute_difference_in_changes_between_members_as_percent_of_their_mean_size": 60.8}}}, {"quantity": "the tetragonal phase's mean static permittivity", "methods_and_checks": ["DFT, for one domain at 0 K, from structures that the learned potential PET-MAD proposed. Each functional has its own relaxations. Against measurements, the static permittivity of stress-free cells in r²SCAN+rVV10 had errors of −31 to +145% (8 values) in HfO2 and its alloys and −11 to +27% (6 values) in ZrO2 and its alloys."], "members": [{"member": "n = 0 (Zr32O64)", "r²SCAN+rVV10": 48.7, "r²SCAN": 56.8, "PBEsol": 51.5, "LDA": 40.2, "HSE06": 52.3}, {"member": "n = 2 (Zr30Ce2O64)", "r²SCAN+rVV10": 47.7, "r²SCAN": 56.4, "PBEsol": 50.0, "LDA": 39.1, "HSE06": 52.4}, {"member": "n = 4 (Zr28Ce4O64)", "r²SCAN+rVV10": 47.0, "r²SCAN": 55.0, "PBEsol": 49.0, "LDA": 38.9, "HSE06": 51.9}], "agreement": {"margin": 0.4, "all methods": {"on_each_member's_sign": {"agree": 3, "disagree": 0}, "on_each_pair's_order": {"agree": 0, "disagree": 0, "too_close_to_tell": 3}}, "r²SCAN against r²SCAN+rVV10": {"on_each_member's_sign": {"agree": 3, "disagree": 0}, "on_each_pair's_order": {"agree": 2, "disagree": 0, "too_close_to_tell": 1}, "mean_difference": 8.27, "mean_absolute_difference_as_percent_of_the_mean_size": 17.3, "mean_absolute_difference_in_changes_between_members_as_percent_of_their_mean_size": 41.2}, "PBEsol against r²SCAN+rVV10": {"on_each_member's_sign": {"agree": 3, "disagree": 0}, "on_each_pair's_order": {"agree": 3, "disagree": 0}, "mean_difference": 2.37, "mean_absolute_difference_as_percent_of_the_mean_size": 5.0, "mean_absolute_difference_in_changes_between_members_as_percent_of_their_mean_size": 47.1}, "LDA against r²SCAN+rVV10": {"on_each_member's_sign": {"agree": 3, "disagree": 0}, "on_each_pair's_order": {"agree": 2, "disagree": 0, "too_close_to_tell": 1}, "mean_difference": -8.4, "mean_absolute_difference_as_percent_of_the_mean_size": 17.6, "mean_absolute_difference_in_changes_between_members_as_percent_of_their_mean_size": 29.4}, "HSE06 against r²SCAN+rVV10": {"on_each_member's_sign": {"agree": 3, "disagree": 0}, "on_each_pair's_order": {"agree": 1, "disagree": 0, "too_close_to_tell": 2}, "mean_difference": 4.4, "mean_absolute_difference_as_percent_of_the_mean_size": 9.2, "mean_absolute_difference_in_changes_between_members_as_percent_of_their_mean_size": 76.5}}}, {"quantity": "the monoclinic phase's mean static permittivity", "methods_and_checks": ["DFT, for one domain at 0 K, from structures that the learned potential PET-MAD proposed. Each functional has its own relaxations. Against measurements, the static permittivity of stress-free cells in r²SCAN+rVV10 had errors of −31 to +145% (8 values) in HfO2 and its alloys and −11 to +27% (6 values) in ZrO2 and its alloys."], "members": [{"member": "n = 0 (Zr32O64)", "r²SCAN+rVV10": 19.8, "r²SCAN": 20.1, "PBEsol": 20.6, "LDA": 19.5, "HSE06": 19.2}, {"member": "n = 2 (Zr30Ce2O64)", "r²SCAN+rVV10": 20.7, "r²SCAN": 21.0, "PBEsol": 21.5, "LDA": 20.3, "HSE06": 20.1}, {"member": "n = 4 (Zr28Ce4O64)", "r²SCAN+rVV10": 21.8, "PBEsol": 22.6, "LDA": 21.3, "HSE06": 21.5}], "agreement": {"margin": 0.2, "all methods": {"on_each_member's_sign": {"agree": 3, "disagree": 0}, "on_each_pair's_order": {"agree": 3, "disagree": 0}}, "PBEsol against r²SCAN+rVV10": {"on_each_member's_sign": {"agree": 3, "disagree": 0}, "on_each_pair's_order": {"agree": 3, "disagree": 0}, "mean_difference": 0.8, "mean_absolute_difference_as_percent_of_the_mean_size": 3.9, "mean_absolute_difference_in_changes_between_members_as_percent_of_their_mean_size": 0.0}, "LDA against r²SCAN+rVV10": {"on_each_member's_sign": {"agree": 3, "disagree": 0}, "on_each_pair's_order": {"agree": 3, "disagree": 0}, "mean_difference": -0.4, "mean_absolute_difference_as_percent_of_the_mean_size": 1.9, "mean_absolute_difference_in_changes_between_members_as_percent_of_their_mean_size": 10.0}, "HSE06 against r²SCAN+rVV10": {"on_each_member's_sign": {"agree": 3, "disagree": 0}, "on_each_pair's_order": {"agree": 3, "disagree": 0}, "mean_difference": -0.5, "mean_absolute_difference_as_percent_of_the_mean_size": 2.4, "mean_absolute_difference_in_changes_between_members_as_percent_of_their_mean_size": 15.0}, "r²SCAN against r²SCAN+rVV10": {"on_each_member's_sign": {"agree": 2, "disagree": 0}, "on_each_pair's_order": {"agree": 1, "disagree": 0}, "mean_difference": 0.3, "mean_absolute_difference_as_percent_of_the_mean_size": 1.5, "mean_absolute_difference_in_changes_between_members_as_percent_of_their_mean_size": 0.0}}}]}